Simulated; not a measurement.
{"formula": "MnNi6Zn5", "space_group": "Cmmm", "property": "Bader charges", "method": {"name": "r²SCAN, with Bader's analysis of the density", "program": "our DFT code", "known_error": "In our tests on over 100 crystals, our DFT code's and VASP's mean charges of an element differed by 0.01 e in the median, and by about 0.3 e at most, in perchlorates, where our DFT code's match a calculation with all the electrons."}, "notes": ["A Bader charge is not an oxidation state: in a salt it's usually smaller, and in an alloy it also counts how the atoms share the space.", "Our own script averages the atoms' charges, and gives any maximum of the density on a bond between two like atoms of a non-metal or metalloid to those atoms.", "Electrons between the atoms, as in an electride, count as an atom's unless the density has a maximum there.", "The remaining notes are on the crystal's structure and ground state.", "r²SCAN can give a metal moments that are too large, or that the real one lacks, and can choose the wrong order."], "values": {"mean_charges_e": {"Mn": 0.65, "Ni": -0.28, "Zn": 0.21}, "mean_basin_volumes_Å3": {"Mn": 10.6, "Ni": 12.2, "Zn": 11.2}}, "structure": {"cell": {"a": 3.82, "b": 11.463, "c": 6.391}, "sites": [["Mn", "2a", 0, 0, 0], ["Ni", "4l", 0, 0.5, 0.2515], ["Ni", "8n", 0, 0.1674, 0.2515], ["Zn", "2d", 0, 0, 0.5], ["Zn", "4i", 0, 0.3338, 0], ["Zn", "4j", 0, 0.3341, 0.5]], "relaxed_in": "r²SCAN", "starting_structure": "a calculated one from the Alexandria database"}, "ground_state": {"method": "r²SCAN", "program": "our DFT code", "energy_above_hull_meV_per_atom": 14, "magnetic_order": "antiferromagnetic"}, "run_times": {"this_property": ["Our DFT code, r²SCAN single point with Bader charges (24 atoms, 324 k-points, spin-polarised): 1.8 min on 16 vCPUs (Intel Xeon)."]}}